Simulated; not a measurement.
{"formula": "NaCrSi2O6", "space_group": "C2/c", "property": "relaxed structure and ground state", "method": {"name": "AM05", "program": "VASP 6.6.1", "in_general": "The crystal is relaxed with density functional theory in VASP, a plane-wave PAW code, using AM05, a GGA functional, with spin. DFT starts from a learned potential's guess (PET-MAD or PET-OMat) where that lies near the starting structure, and from the starting structure too where the guess goes far. A few collinear magnetic orders are tried wherever a moment survives, and the relaxation keeps the starting symmetry unless such an order lowers it. All this is at 0 K, for perfectly ordered crystals, without zero-point energy, spin–orbit coupling, a Hubbard U or long-range dispersion forces. VASP gives the energies, forces and stresses, and our own optimiser moves the atoms and the cell, with the stress corrected for the finite cutoff."}, "caution": "Some of these results are doubtful; see the notes after them.", "structure": {"cell": {"a": 9.631, "b": 8.73, "c": 5.295, "beta": 107.7}, "sites": [["Na", "4e", 0, 0.2011, 0.25], ["Cr", "4e", 0, 0.5922, 0.25], ["Si", "8f", 0.2084, 0.092, 0.7704], ["O", "8f", 0.1124, 0.4208, 0.1349], ["O", "8f", 0.1394, 0.26, 0.7002], ["O", "8f", 0.1471, 0.0084, 0.9934]], "relaxed_in": "AM05", "starting_structure": "a measured one from the Crystallography Open Database", "before_relaxation": {"space_group": "C2/c", "cell": {"a": 9.572, "b": 8.709, "c": 5.268, "beta": 107.5}, "sites": [["Na", "4e", 0, 0.2001, 0.25], ["Cr", "4e", 0, 0.5923, 0.25], ["Si", "8f", 0.2074, 0.0918, 0.7657], ["O", "8f", 0.1137, 0.4216, 0.1366], ["O", "8f", 0.1395, 0.2589, 0.6967], ["O", "8f", 0.1471, 0.0095, 0.9908]]}}, "values": {"volume_Å3_per_atom": 10.6, "density_g_per_cm3": 3.56, "band_gap_eV": 1.54, "least_direct_gap_eV": 1.57, "magnetic_order": "ferromagnetic", "net_spin_moment_μB_per_formula_unit": 3.0, "largest_atomic_spin_moment_μB": 2.35}, "measured": ["Measured at an unlisted temperature: a = 9.572 Å, b = 8.709 Å, c = 5.268 Å and β = 107.50° (Origlieri et al., American Mineralogist 88, 1025, 2003; COD 9003044). The relaxed volume is 1.3% larger. In the measured cell, the relaxed fractional coordinates put every atom within 0.03 Å of its measured place."], "notes_on_the_results": {"notes": ["Relaxed NaCrSi₂O₆: space group C2/c, 20 atoms in the primitive cell, 10.60 Å³ per atom, 3.56 g/cm³", "Neighbours: Na has 8 O (6 at 2.37 to 2.43 and 2 at 2.80 Å). Cr has 6 O (2 at 1.94, 2 at 2.00 and 2 at 2.04 Å) [CrO₆ octahedron, angles 80 to 96°]. Si has 4 O at 1.61 to 1.66 Å [SiO₄ tetrahedron, angles 106 to 117°]. O1 has 1 Si at 1.65 Å, 2 Cr at 2.00 and 2.04 Å and 1 Na at 2.37 Å. O2 has 1 Si at 1.61 Å, 1 Cr at 1.94 Å (Si–O–Cr 146°) and 1 Na at 2.41 Å. O3 has 2 Si at 1.64 and 1.66 Å (140° apart) and 2 Na at 2.43 and 2.80 Å. The shortest Na–Si distance is 3.03 Å, Si–Si 3.10 Å, Cr–Cr 3.10 Å, Cr–Si 3.16 Å and Na–Cr 3.20 Å.", "Elemental O couldn't be calculated in AM05, so there is no formation energy.", "Magnetism: undecided, since the lowest states are too close to rank with confidence. The results here are for one of them, which is ferromagnetic, with a net moment of 3.00 μB per formula unit (μ₀M = 0.330 T). The moments within atomic spheres, whose radii are about 0.4 of each atom's shortest bond and so grow with it, are Cr 2.35 μB.", "This is the lowest state found from 11 collinear starts. On the structure relaxed from parallel spins, rougher runs with fewer k-points give the states these energies in meV per Cr, by the share of Cr–Cr pairs that are opposed: parallel, 0; none at 3.10 Å, half at 5.48 Å and half at 6.50 Å, +0.5; half at 3.10 Å, half at 5.48 Å and all at 6.50 Å, +0.6; half at 3.10 Å, half at 5.48 Å and none at 6.50 Å, +0.6; all at 3.10 Å, all at 5.48 Å and none at 6.50 Å, +1.6. In the rougher runs, an opposed order at +3.5 meV per Cr has a gap in AM05 that is 0.39 eV wider than parallel spins'. The list leaves out further states, from +0.7 up.", "Band gap (AM05): 1.54 eV, indirect, from a point near k = (0.19, 0.43, 0.16) to a point near k = (0, 0.01, 0.4). Both edges belong to the majority spin. The least direct gap within one spin is 1.57 eV, at a point near k = (0, 0.01, 0.4). Here k is in the reciprocal axes of the conventional cell."]}, "run_times": {"this_calculation": ["VASP, AM05 single point, 17 runs: from 19 s (20 atoms, 24 k-points, light settings) to 2.8 min (40 atoms, 12 k-points, spin-polarised, light settings) on 32 vCPUs, summing to 29 min.", "The learned potential PET-OMat, finite-difference Hessian to precondition DFT's relaxation, 2 runs (20 atoms): 8 s each on 4 vCPUs (Intel Xeon).", "VASP, AM05 relaxation, 2 runs (20 atoms, 30 k-points, spin-polarised): 1.9 min (3 steps) and 7.1 min (4 steps) on 32 vCPUs.", "VASP, AM05 single point with band energies (20 atoms, 96 k-points, bands at 256 k-points, spin-polarised): 11 min on 32 vCPUs (AMD EPYC).", "Together these used 26 vCPU-hours."]}}